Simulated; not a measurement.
{"material": "amorphous SiO₂/largely crystalline HfO₂ with an oxide layer of 75% Nb and 25% Mg", "family": "dipole layers between amorphous silica and largely crystalline hafnia", "design": {"dopant": "Mg", "codopant": "Nb", "share": 75}, "added_cations_1e14_per_cm2": {"Mg": 1.81, "Nb": 5.44}, "method": "Learned potentials made this structure. NEP89 quenched the two films, and PET-MAD relaxed them, and then, with every mass set to 25 u, melted the middle of the stack at 5000 K, held it at 3200 K for 4.5 ps, cooled it to 1400 K in 9 ps and then to 100 K, and relaxed it. r²SCAN at 500 eV (PAW, Γ point, dipole correction) then relaxed it for up to 12 steps, towards 0.12 eV/Å. Atoms tagged 0 stayed where the potentials put them, and those tagged 2 moved as one body. The undoped stacks' and crystalline oxides' values were calculated beforehand in the DFT code, with the same PAW files. A threshold shift is the vacuum step of a blank, which is the same stack with a layer of HfO₂, less this stack's.", "check_against_measurements": "This method missed its check: for six elements, differences between mean shifts were 0.32 V off, where 0.25 was allowed and predicting no change gives 0.44. That supports a large change's direction, and not its size. The other quantities are unchecked. No measured shift was compared for Nb.", "limits": "There is no silicon channel, gate metal or fixed charge, and the layer was put at the interface by hand. The potentials have no explicit long-range electrostatics. PET-MAD's energies favour large dipoles more than r²SCAN's do, so it probably exaggerates differences between layers. The slab's free faces can set its gap. The melt's height is fixed by an assumed volume for each oxide, which the added thickness mostly repeats.", "note": "This is one small glass. Its step scatters from glass to glass by 0.6 to 1.2 V, depending on the layer, so only the mean of many is a prediction. A state's shares are as the DFT code divides it among the atoms, and another division would give other shares.", "zero_of_the_shifts": "The blank only adds HfO₂ to HfO₂, which should shift nothing, yet its vacuum step lies 0.26 ± 0.05 V from that of the stack with no layer, for an unknown cause. So the zero of these shifts is unsure by about that much, and those from the blank were mostly more negative than the measured ones. This layer's mean shift is negative from the blank and positive from the stack with no layer, so the calculation doesn't show which way it moves a threshold.", "threshold_shift_of_all_cells_V": {"mean": -0.23, "standard_error": 0.07, "cells": 128, "mean_from_the_stack_with_no_layer": 0.035}, "r2SCAN": {"vacuum_step_hafnia_less_silica_eV": -1.4, "slab_gap_eV": 3.514, "highest_filled_state_shares": {"O": 0.94, "Si": 0.0, "Hf": 0.04, "Mg": 0.0, "Nb": 0.01}, "lowest_empty_state_shares": {"O": 0.33, "Si": 0.0, "Hf": 0.06, "Mg": 0.0, "Nb": 0.62}, "threshold_shift_V": 0.626, "largest_force_left_eV_per_angstrom": 0.433, "dopants": {"Mg": {"effective_coordination_number": 4.5, "oxygen_bond_angstrom": 2.074, "share_of_its_oxygens_on_Si": 0.4, "share_of_its_oxygens_on_Hf": 0.6}, "Nb": {"effective_coordination_number": 5.14, "oxygen_bond_angstrom": 1.958, "share_of_its_oxygens_on_Si": 0.13, "share_of_its_oxygens_on_Hf": 0.77}}, "Si_O_Si_bridges": 44, "oxygens_on_one_Si": 8, "O_O_bonds": 0}, "structure_from_the_learned_potentials": {"cell_angstrom": [10.5, 10.5, 29.0], "elements": "O O O O O O Si O O O O Si O Si O O O O O O Si Si O O O Si O O Si Si O O Si O O O Si Si O O O Si O Si O Si O O O O O Si Si Si O O Si Si O Si O Si O Si O O O Si O O O Si O O O Hf O O O Hf Hf Hf O O O Hf Hf O O O O O O O O O O O Hf O O Hf O Hf O Hf O O Hf Hf O O Hf O O Hf Hf Hf O O O O O Hf Hf Hf O O O O O O Hf O O O Hf Hf O O Hf Hf O O O O Mg O Nb Nb O O O O O Nb Mg O O O Nb O O Nb Nb O O O O", "tags": "1000110101101101010001000110101111010011010010111001100011011011001000101211222212112122121222211111122121122121211221122221211112122112111222121111111111111111111111111", "positions_angstrom": [[0.01, 5.522, 12.381], [0.661, 9.747, 8.028], [6.392, 0.08, 5.763], [7.056, 6.276, 7.653], [9.012, 1.074, 11.601], [6.536, 4.423, 9.45], [3.548, 4.322, 8.275], [1.904, 3.132, 15.34], [1.014, 5.761, 5.405], [2.188, 8.73, 10.109], [3.752, 6.966, 11.417], [2.032, 4.522, 5.704], [2.378, 4.694, 11.778], [6.334, 9.321, 9.796], [0.21, 8.219, 5.91], [8.54, 2.06, 9.295], [8.786, 9.761, 6.753], [3.536, 5.41, 9.432], [6.623, 9.384, 8.177], [3.448, 2.837, 8.922], [7.683, 5.137, 8.584], [3.565, 8.566, 11.006], [4.848, 4.446, 7.306], [6.923, 8.059, 5.828], [3.56, 4.6, 5.052], [10.272, 6.158, 9.4], [4.832, 4.4, 11.481], [0.083, 6.417, 7.816], [1.639, 10.045, 9.342], [8.781, 2.547, 7.777], [7.072, 8.155, 10.707], [3.888, 0.28, 16.407], [0.916, 4.377, 15.657], [3.584, 9.453, 12.309], [0.452, 0.403, 5.65], [0.466, 2.86, 11.738], [10.4, 6.648, 6.206], [6.131, 1.59, 6.33], [0.566, 4.824, 9.905], [8.62, 7.296, 12.658], [1.228, 3.154, 5.255], [0.824, 4.423, 11.473], [7.602, 1.926, 6.89], [0.953, 1.858, 6.216], [10.449, 7.329, 10.543], [5.069, 4.354, 5.699], [8.704, 5.841, 9.589], [4.785, 8.978, 9.989], [7.008, 2.81, 11.365], [2.431, 1.623, 6.826], [10.278, 2.245, 7.27], [0.13, 1.249, 11.69], [7.791, 1.551, 10.649], [3.51, 1.493, 8.018], [5.62, 2.829, 5.379], [5.017, 1.381, 7.484], [7.109, 7.212, 12.051], [6.38, 4.289, 11.061], [8.871, 6.285, 5.72], [3.629, 5.404, 11.052], [0.863, 0.535, 10.412], [7.275, 6.494, 6.061], [7.038, 5.596, 11.753], [10.166, 7.124, 12.158], [2.263, 4.556, 7.316], [8.531, 4.134, 7.646], [6.8, 0.295, 10.37], [10.399, 9.663, 6.582], [6.222, 5.468, 5.306], [3.064, 0.186, 8.827], [0.394, 8.229, 13.097], [7.186, 9.444, 6.642], [6.204, 5.38, 14.366], [4.091, 10.221, 23.936], [2.213, 6.323, 18.292], [9.299, 8.136, 19.758], [9.327, 2.575, 21.934], [7.587, 7.781, 23.89], [7.593, 10.224, 23.938], [5.838, 3.822, 23.518], [5.691, 2.62, 19.818], [7.59, 1.164, 22.413], [7.561, 1.863, 20.216], [3.08, 3.695, 17.94], [4.088, 2.528, 23.885], [0.423, 0.18, 18.118], [4.093, 6.408, 22.412], [9.34, 0.044, 22.124], [6.14, 4.33, 18.751], [4.087, 4.972, 23.944], [0.6, 1.34, 20.245], [2.333, 2.568, 21.933], [0.593, 4.968, 23.948], [9.335, 7.822, 21.932], [5.842, 0.045, 22.121], [7.66, 6.642, 20.178], [5.867, 0.534, 13.892], [7.674, 9.196, 20.163], [2.436, 2.611, 19.784], [2.972, 8.639, 17.74], [0.807, 3.859, 19.927], [5.842, 9.074, 23.51], [5.836, 2.572, 21.93], [4.26, 5.334, 18.646], [7.588, 4.973, 23.948], [9.443, 2.632, 19.889], [9.183, 9.379, 17.955], [0.583, 2.526, 23.888], [9.337, 3.823, 23.522], [6.013, 8.209, 19.861], [5.842, 5.293, 22.128], [4.117, 9.196, 19.836], [7.59, 6.412, 22.418], [4.042, 6.627, 20.216], [6.067, 7.706, 13.212], [2.344, 9.07, 23.511], [0.594, 6.406, 22.415], [8.061, 4.852, 15.004], [0.728, 9.131, 19.465], [2.349, 7.817, 21.926], [7.582, 2.53, 23.891], [4.097, 7.779, 23.884], [9.341, 5.296, 22.136], [2.405, 7.932, 19.701], [4.09, 1.159, 22.41], [0.341, 5.361, 18.731], [0.409, 0.366, 16.086], [7.954, 4.059, 16.793], [4.077, 1.306, 20.276], [0.598, 7.776, 23.882], [8.978, 9.373, 14.971], [2.342, 5.29, 22.125], [9.341, 9.075, 23.516], [4.373, 6.118, 16.572], [0.559, 6.725, 20.291], [0.591, 10.217, 23.941], [7.736, 9.655, 16.602], [3.256, 2.293, 16.52], [4.052, 3.906, 20.159], [2.338, 0.042, 22.122], [0.589, 1.158, 22.415], [2.339, 3.822, 23.518], [1.654, 5.825, 15.653], [5.843, 7.821, 21.926], [7.621, 3.039, 14.226], [7.42, 6.401, 16.331], [4.887, 9.317, 13.649], [3.914, 7.857, 14.885], [4.329, 10.452, 18.206], [6.371, 1.872, 14.946], [9.601, 1.648, 18.163], [0.303, 4.081, 17.151], [1.377, 8.513, 15.541], [4.888, 2.827, 15.511], [10.012, 4.352, 14.827], [0.217, 9.666, 14.472], [9.25, 2.572, 16.541], [6.02, 9.61, 18.097], [7.588, 1.109, 16.253], [9.319, 6.693, 18.209], [5.654, 6.901, 15.25], [2.302, 1.18, 18.207], [5.965, 6.776, 18.409], [7.576, 5.625, 18.21], [2.662, 7.376, 16.252], [5.121, 1.711, 18.082], [0.482, 0.531, 13.136], [6.332, 8.635, 15.652], [8.899, 4.435, 19.194]]}, "structure_after_r2SCAN": {"cell_angstrom": [10.5, 10.5, 29.0], "elements": "O O O O O O Si O O O O Si O Si O O O O O O Si Si O O O Si O O Si Si O O Si O O O Si Si O O O Si O Si O Si O O O O O Si Si Si O O Si Si O Si O Si O Si O O O Si O O O Si O O O Hf O O O Hf Hf Hf O O O Hf Hf O O O O O O O O O O O Hf O O Hf O Hf O Hf O O Hf Hf O O Hf O O Hf Hf Hf O O O O O Hf Hf Hf O O O O O O Hf O O O Hf Hf O O Hf Hf O O O O Mg O Nb Nb O O O O O Nb Mg O O O Nb O O Nb Nb O O O O", "tags": "1000110101101101010001000110101111010011010010111001100011011011001000101211222212112122121222211111122121122121211221122221211112122112111222121111111111111111111111111", "positions_angstrom": [[-0.097, 5.332, 12.332], [0.661, 9.747, 8.028], [6.392, 0.08, 5.763], [7.056, 6.276, 7.653], [9.088, 1.051, 11.606], [6.537, 4.36, 9.397], [3.548, 4.322, 8.275], [3.229, 2.625, 14.687], [1.014, 5.761, 5.405], [2.261, 8.886, 10.309], [3.818, 7.012, 11.438], [2.032, 4.522, 5.704], [2.382, 4.778, 11.754], [6.386, 9.414, 9.8], [0.21, 8.219, 5.91], [8.613, 2.112, 9.316], [8.786, 9.761, 6.753], [3.563, 5.417, 9.439], [6.623, 9.384, 8.177], [3.448, 2.837, 8.922], [7.683, 5.137, 8.584], [3.597, 8.639, 11.245], [4.848, 4.446, 7.306], [6.923, 8.059, 5.828], [3.56, 4.6, 5.052], [10.341, 5.981, 9.325], [4.906, 4.49, 11.512], [0.083, 6.417, 7.816], [1.659, 10.037, 9.32], [8.781, 2.547, 7.777], [7.257, 8.216, 10.479], [5.196, -0.139, 15.716], [2.234, 3.858, 15.016], [3.539, 9.316, 12.733], [0.452, 0.403, 5.65], [0.599, 2.754, 11.646], [10.4, 6.648, 6.206], [6.131, 1.59, 6.33], [0.571, 4.619, 9.835], [8.964, 7.454, 12.306], [1.228, 3.154, 5.255], [0.889, 4.292, 11.402], [7.602, 1.926, 6.89], [0.953, 1.858, 6.216], [10.794, 7.111, 10.388], [5.069, 4.354, 5.699], [8.764, 5.809, 9.56], [4.878, 9.187, 10.36], [7.074, 2.856, 11.38], [2.431, 1.623, 6.826], [10.278, 2.245, 7.27], [0.222, 1.178, 11.583], [7.874, 1.594, 10.66], [3.51, 1.493, 8.018], [5.62, 2.829, 5.379], [5.017, 1.381, 7.484], [7.434, 7.261, 11.78], [6.435, 4.328, 11.019], [8.871, 6.285, 5.72], [3.68, 5.46, 11.058], [0.792, 0.584, 10.196], [7.275, 6.494, 6.061], [7.161, 5.698, 11.452], [10.472, 7.018, 11.969], [2.263, 4.556, 7.316], [8.531, 4.134, 7.646], [6.87, 0.386, 10.306], [10.399, 9.663, 6.582], [6.222, 5.468, 5.306], [3.064, 0.186, 8.827], [1.056, 7.814, 12.795], [7.186, 9.444, 6.642], [7.447, 5.31, 13.917], [5.418, 9.705, 23.255], [3.405, 5.98, 17.624], [10.603, 7.687, 19.136], [10.654, 2.058, 21.253], [8.914, 7.264, 23.209], [8.92, 9.707, 23.258], [7.165, 3.306, 22.837], [7.022, 2.159, 19.105], [8.916, 0.647, 21.732], [8.882, 1.364, 19.497], [4.336, 3.307, 17.326], [5.415, 2.012, 23.204], [1.802, -0.317, 17.582], [5.42, 5.892, 21.732], [10.667, -0.472, 21.444], [7.45, 3.91, 18.089], [5.414, 4.455, 23.263], [1.895, 0.828, 19.548], [3.66, 2.052, 21.252], [1.92, 4.452, 23.267], [10.662, 7.306, 21.252], [7.169, -0.471, 21.44], [8.938, 6.163, 19.513], [6.775, 0.348, 13.346], [8.96, 8.718, 19.524], [3.77, 2.212, 19.132], [3.967, 8.486, 17.245], [2.103, 3.361, 19.332], [7.169, 8.557, 22.83], [7.163, 2.055, 21.249], [5.617, 4.868, 17.966], [8.915, 4.456, 23.267], [10.751, 2.129, 19.172], [10.524, 9.023, 17.423], [1.91, 2.01, 23.208], [10.664, 3.306, 22.842], [7.302, 7.743, 19.205], [7.168, 4.776, 21.448], [5.393, 8.708, 19.245], [8.917, 5.895, 21.737], [5.349, 6.149, 19.517], [6.505, 7.7, 13.026], [3.67, 8.554, 22.83], [1.921, 5.889, 21.735], [9.353, 4.649, 14.314], [1.976, 8.685, 19.029], [3.676, 7.301, 21.245], [8.909, 2.013, 23.21], [5.424, 7.262, 23.203], [10.668, 4.779, 21.455], [3.658, 7.494, 19.094], [5.416, 0.643, 21.73], [1.611, 4.865, 18.141], [2.041, -0.13, 15.529], [9.254, 3.768, 16.149], [5.403, 0.782, 19.582], [1.925, 7.26, 23.202], [10.247, 9.206, 14.683], [3.668, 4.774, 21.445], [10.668, 8.558, 22.835], [5.536, 5.71, 16.038], [1.891, 6.225, 19.662], [1.918, 9.701, 23.261], [8.973, 9.475, 16.211], [4.576, 1.86, 15.916], [5.404, 3.407, 19.528], [3.665, -0.474, 21.441], [1.916, 0.642, 21.734], [3.666, 3.305, 22.838], [2.94, 5.309, 14.926], [7.169, 7.304, 21.245], [8.71, 2.913, 13.587], [8.87, 6.122, 15.738], [5.336, 9.414, 13.784], [4.96, 7.715, 14.787], [5.474, 10.011, 17.68], [7.558, 1.632, 14.314], [10.991, 1.21, 17.402], [1.695, 3.642, 16.55], [2.23, 7.865, 15.161], [6.182, 2.626, 15.014], [11.264, 3.698, 14.315], [1.426, 9.396, 13.987], [10.564, 2.334, 15.872], [7.237, 9.314, 17.619], [8.776, 0.879, 15.619], [10.669, 6.258, 17.604], [6.789, 6.729, 14.885], [3.652, 0.778, 17.61], [7.289, 6.402, 17.666], [8.926, 5.228, 17.492], [3.619, 6.913, 15.779], [6.311, 1.321, 17.41], [0.88, 0.374, 12.825], [7.654, 8.335, 15.31], [10.228, 3.944, 18.518]]}, "run_times": ["melt and quench of 2 cells with the learned potential PET-MAD, 64 runs (169 atoms): 3,470 to 7,090 s each on 4 vCPUs (AMD EPYC, Intel Xeon).", "r²SCAN relaxation, 128 runs (169 atoms): 114 to 1,054 s each on 16 vCPUs (AMD EPYC, Intel Xeon).", "HSE06 single point, 4 runs (169 atoms): 475 to 845 s each on 16 vCPUs (AMD EPYC, Intel Xeon)."]}